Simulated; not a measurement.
{"formula": "Zr2Pd2AlSb", "space_group": "I-42d", "property": "orbital make-up of the electronic states", "method": {"name": "r²SCAN, with Löwdin's projections of the states", "program": "our DFT code", "known_error": "In our tests on 61 crystals, our DFT code and VASP agreed within 0.05 eV on a centre and 1 point on a share nine times in ten, but another choice of orbitals often changes a share by 10 to 60% of itself, and typically moves a centre by 0.1 eV, or by 0.3 for an early metal's d and 0.7 for a metal's p."}, "notes": ["Our DFT code projects the states on free atoms' orbitals, made orthogonal by Löwdin's method, and our own script averages over energy, so counts and shares are approximate.", "A shell's centre is the mean energy of the middle 80% of its filled states, over all its element's atoms, and its marks are the means around their 10% and 90% points. Its count includes its share of the bonds, so a formally empty shell has one too.", "Energies are from the valence-band top, and states are counted down to −12 eV, or −17 for Zr 4d, Al 3p, Sb 5s and Sb 5p. A shell may have gaps between its marks, so its centre is a mean and needn't be a level. Weight in a distant band can pull a mark far out, and the centre too.", "The shares of the highest filled and the lowest empty state are means over any states that are degenerate with them. Those within 0.3 eV can differ, since a flatter band nearby can outweigh that state.", "The rest of the states lies in shells that aren't named, such as most elements' outer s, or in no orbital, as between the atoms. Most metals' empty p shells aren't projected on, so their neighbours' counts and shares take in part of that weight.", "These states are calculated without spin–orbit coupling, which would split Sb 5p.", "The remaining notes are on the crystal's structure and ground state.", "In an intermetallic compound, boride, carbide or silicide of a transition metal, the gap in r²SCAN can be too wide as well as too narrow."], "values": {"filled_shells": {"Zr 4d": {"electrons_per_atom": 3.0, "centre_eV": -1.99, "lower_mark_eV": -5.1, "upper_mark_eV": -0.2}, "Pd 4d": {"electrons_per_atom": 9.1, "centre_eV": -3.89, "lower_mark_eV": -5.0, "upper_mark_eV": -2.7}, "Al 3p": {"electrons_per_atom": 2.5, "centre_eV": -1.7, "lower_mark_eV": -4.4, "upper_mark_eV": -0.2}, "Sb 5s": {"electrons_per_atom": 1.5, "centre_eV": -9.93, "lower_mark_eV": -10.5, "upper_mark_eV": -5.2}, "Sb 5p": {"electrons_per_atom": 3.7, "centre_eV": -3.22, "lower_mark_eV": -5.2, "upper_mark_eV": -0.9}}, "shares_within_0.3_eV_of_the_valence_band_top_percent": {"Zr 4d": 61, "Al 3p": 25, "Pd 4d": 5, "Sb 5p": 2, "the rest": 7}, "shares_within_0.3_eV_of_the_conduction_band_bottom_percent": {"Zr 4d": 55, "Pd 4d": 19, "Al 3p": 14, "Sb 5p": 6, "the rest": 5}, "shares_of_the_highest_filled_state_percent": {"Al 3p": 52, "Zr 4d": 39, "Sb 5p": 2, "Pd 4d": 1, "the rest": 7}, "shares_of_the_lowest_empty_state_percent": {"Zr 4d": 51, "Pd 4d": 21, "Al 3p": 17, "Sb 5p": 6, "the rest": 5}}, "structure": {"cell": {"a": 6.278, "c": 12.566}, "sites": [["Zr", "8c", 0, 0, 0.2456], ["Pd", "8d", 0.2413, 0.25, 0.125], ["Al", "4a", 0, 0, 0], ["Sb", "4b", 0, 0, 0.5]], "relaxed_in": "r²SCAN", "starting_structure": "a calculated one from the Open Quantum Materials Database"}, "ground_state": {"method": "r²SCAN", "program": "our DFT code", "energy_above_hull_meV_per_atom": 18, "magnetic_order": "none"}, "run_times": {"this_property": ["Our DFT code, r²SCAN single point with density of states (12 atoms, 5×5×5 k-mesh, 10×10×10 k-mesh for the density of states): 29 s on 16 vCPUs (AMD EPYC)."]}}